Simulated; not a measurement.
{"film": "amorphous In–Ga–Zn oxide (In:Ga:Zn = 1:4:1)", "defect": "one added H", "series": "Added H atoms in amorphous In–Ga–Zn oxide (In:Ga:Zn = 1:4:1), from site to site", "method": "Plane-wave PAW DFT in our DFT code, at the one k-point (¼, ¼, ¼) and at the film's own fixed lattice. r²SCAN found the structures, with the middle of a smooth cutoff at 330 eV in the searches and then at 540 eV. HSE06, DD-PBE0 and HISS are single points at those structures, at 510 eV. DD-PBE0 has 1/ε∞ = 0.294 of exact exchange, by the film's calculated ε∞, and HISS is a double range-separated hybrid. An even number of electrons was relaxed without spin, and then tested for a lower magnetic state in r²SCAN, but in the hybrids only at saddles with a narrow gap. \"HSE06, relaxed\" is no single point, but has each structure converged again in HSE06. At each charge DFT relaxed starting structures about the site, and for a full shell that stayed there a learned potential proposed more. The lowest form at the site was taken, which needn't be the lowest in the cell. Where hops were searched, it then settled, step by step, into any lower minimum that it reaches with its electrons kept, either over less than 0.2 eV or, if that minimum is no hop away, by a way no higher than its lowest hop. Values are for the settled form unless they say otherwise. H was searched throughout one sphere, of radius 3.5 Å about an O, so its forms lie at different places. At +1 it's a hydroxyl. At −1 it was searched as H⁻ on metal, and separately as a hydroxyl beside two electrons that metals trap within 4.2 Å of the H, and a level takes the lower of those in each method unless it says otherwise. That second search mostly began by drawing two metals together as the O between them made way. It had no learned potential, hops or settling, so how fast its form arises is unknown, and charge 0 wasn't started from it. A hop moves an O or H by over 1.5 Å to another site, or changes what an H is bonded to. It keeps any trapped electrons at every minimum and saddle on its way, and in r²SCAN has a barrier back of at least 0.15 eV. Its barrier is r²SCAN's highest saddle over the start, with no zero-point energy or correction for images. Where it has several, those within 0.1 eV of that one were tested too, and some lower ones, as where its prefactor is large. Its rate adds the waiting time over any of them that lengthens the wait by a quarter or more in some method. An untested one may still be the slowest. A rate is along that one way, and counts no time in any minimum but the start. A hop's end may fall further. A single hop may be undone, so these aren't the activation energies of diffusion. Climbing-image nudged elastic bands (NEBs) ran towards the likeliest neighbouring minima. A saddle was sought at each hump, and any that converged was relaxed down both sides, until saddles, or NEBs with no hump, joined the two ends, or a few rounds had run. The lowest hops found are given, with each sort of end in turn. Rates are from harmonic transition-state theory with quantum modes and no thermal expansion, times Skodje and Truhlar's tunnelling factor for a parabolic barrier. A prefactor is one saddle's rate divided by exp(−barrier/kT), so it includes the zero-point energy, which the barrier leaves out. Every method's rate has r²SCAN's prefactor, in which any other mode within 15 cm⁻¹ of zero counts as 15. The modes are the whole cell's, at the lower cutoff. Structures and charges are r²SCAN's. In, Ga and Zn count as bonded to O within 2.65, 2.35 and 2.5 Å, and to H within 2.45, 2.2 and 2.25. A bond to O is broken or made if it passes that by 0.15 Å on both sides. Coordinates are in Å from the O, the vacant site, the H or the middle of two H.", "film's_making": "The film is modelled by 8 cubic, periodic and stoichiometric cells of 174 atoms, with no surface and no hydrogen of their own. A learned potential cooled each from a melt, at 10 K/ps from 1,900 to 700 K, at no pressure. r²SCAN relaxed the cells to zero pressure, though a cube keeps a shear stress of about 1 GPa, and aged them: it put a vacancy (neutral, and +2) or a proton at each O, or a hydride beside each metal atom, relaxed, undid that and relaxed again, and kept any form that was over 0.04 eV lower with no O–O or metal–metal bond. A wider search can still find lower ones. A sputtered or ALD film isn't made so, and its structure may differ.", "known_errors": "At 34 sites r²SCAN's search was repeated with twice the effort and another seed. Of their 50 lowest barriers, 37 stayed within 0.05 eV. The rest moved by a median of 24%, and three several-fold, mostly as the defect began in another form. At the full cutoff and with opposite finite differences, 12 hops' r²SCAN prefactors moved by 0.08 of a decade (root mean square; 20%), but the harmonic approximation itself wasn't tested. Converged again in cells eight times as large, in r²SCAN at the lower cutoff, 61 barriers moved by 0.10 eV (root mean square; 12% of their mean), and most where the defect rearranges the film widely. Nine more had saddles whose filled level lay over r²SCAN's conduction edge or within 0.3 eV of it, and at least four of those ionised. Even with their electrons kept at the defect, the nine fell by 25% on average (17% in HSE06 at those structures), and two by over 75%. At the same structures, 31 r²SCAN barriers differed in VASP by 0.05 eV (root mean square; 6%). Against the RPA at the same structures, 36 barriers of defects with H were on average 12% lower in r²SCAN, and 7 to 8% in HSE06 and DD-PBE0, while HISS's scattered by 12%. For 24 of bare vacancies, the root mean square difference was 5% in HSE06 and DD-PBE0, 10% in r²SCAN and 14% in HISS. ", "lab_check": "We found no measurement of single hops in a film, or of H⁻'s, so only H⁺'s long-range diffusion was tested. For H⁺ in crystalline In₂O₃, HSE06's diffusivity at 450 °C was 6 times the measured one, within our bar of 30 times, but its activation energy was 44% (0.21 eV) too high, which misses our bar of 25%. In amorphous InGaZnO₄, HSE06's diffusivity (a geometric mean of eight cells) was off from four measured ones by a factor of 12 (from the logarithms' root mean square), within the bar of 30, being about 12 times too low at 100 °C and 19 times too high at 400. Its activation energy was 54% (0.44 eV) over the slope through those four, which misses the bar of 25%, and the other methods' were 46 to 68% over. The search was widened after the first comparison, in which HSE06 had a factor of 14 and 61%. The four are from one study, by way of a later paper's figure, of films rich in H whose ratio we took to be 1:1:1, and don't lie on one line: deuterium's slope up to 200 °C is 0.89 eV, and H's from 300 °C is 1.29. In crystalline ZnO, where we set no bar as measured slopes disagree, HSE06's diffusivity at 300 °C was about 85 times two measured ones, which traps may lower. Models of films' anneals and transistors' drift that were built on like calculations have missed their tests against measurements.", "cell": {"atoms": "In12 Ga48 Zn12 O102", "side_Å": 12.91, "film's_density_g/cm³": 5.53}, "site": "cell 1, site 108, an O that was chosen at random, apart from its cell's others", "charges": [{"charge": "+1", "start": {"hydrogen_is": "a hydroxyl", "hydrogen": [{"nearest_O_Å": 0.969, "next_O_Å": 2.33, "between_those_O_Å": 2.79, "nearest_O's_metals": "Ga at 1.85 Å (4 O), In at 2.22 Å (6 O)", "Bader_charge_e": 0.61}]}, "search": "20 relaxations at neighbouring places, 33 NEBs and 42 saddles", "hops": [{"hop": "the proton moves to another O", "saddles_on_the_way": 1, "H_moves_Å": [1.71], "film's_change": {"furthest_move": "Ga by 0.68 Å", "move_over_0.5_Å": "1 Ga, 1 O and 1 In", "bonds_broken": "1 In–O", "bonds_made": "1 In–O, 2 Ga–O and 1 Zn–O"}, "saddle": {"its_unstable_mode_moves_most": "H", "hydrogen": [{"nearest_O_Å": 1.008, "next_O_Å": 1.65, "between_those_O_Å": 2.49, "nearest_O's_metals": "Ga at 1.95 Å (4 O), Ga at 2.00 Å (4 O)", "Bader_charge_e": 0.63}], "atoms_within_3.5_Å_of_the_moving_H_xyz": "H 0.00 0.00 0.00; O 0.38 0.62 0.70; O -1.35 -0.94 -0.20; Ga -0.20 -0.73 2.05; Ga -0.43 2.36 0.39; O 1.84 -1.69 -0.61; Ga -2.51 0.22 -0.93; O -1.63 1.96 -1.06; O -0.41 -2.53 1.77; Ga 2.86 -0.32 -1.26; Ga 2.62 0.51 1.74; O 1.53 -0.54 2.80; O 1.93 0.63 -2.59; O 1.00 3.30 -0.29; O 3.38 0.76 0.11; Zn 0.08 2.19 -2.69; O -1.17 2.58 2.02; In -1.83 -2.97 0.18", "imaginary_wavenumber_cm⁻¹": 105}, "end": {"hydrogen_is": "a hydroxyl", "hydrogen": [{"nearest_O_Å": 0.969, "next_O_Å": 2.29, "between_those_O_Å": 2.65, "nearest_O's_metals": "Ga at 2.07 Å (5 O), Ga at 2.17 Å (5 O), Ga at 2.24 Å (5 O)", "Bader_charge_e": 0.57}]}, "end_over_the_start_eV": {"r²SCAN": 0.38, "HSE06": 0.44, "DD-PBE0": 0.47, "HISS": 0.59, "HSE06, relaxed": 0.44}, "barrier_eV": {"r²SCAN": 0.58, "HSE06": 0.59, "DD-PBE0": 0.61, "HISS": 0.68, "HSE06, relaxed": 0.59}, "barrier's_range_across_methods": {"eV": 0.1, "percent_of_their_mean": 16}, "zero-point_change_eV": -0.04, "rates": {"100 °C": {"prefactor_THz": 9.4, "log10_of_the_rate_per_second": {"r²SCAN": 5.1, "HSE06": 5.0, "DD-PBE0": 4.7, "HISS": 3.8, "HSE06, relaxed": 5.0}, "range_in_decades": 1.3, "H's_rate_over_D's": 1.2}, "250 °C": {"prefactor_THz": 7.3, "log10_of_the_rate_per_second": {"r²SCAN": 7.3, "HSE06": 7.1, "DD-PBE0": 7.0, "HISS": 6.3, "HSE06, relaxed": 7.1}, "range_in_decades": 0.9, "H's_rate_over_D's": 1.2}, "400 °C": {"prefactor_THz": 6.2, "log10_of_the_rate_per_second": {"r²SCAN": 8.4, "HSE06": 8.3, "DD-PBE0": 8.2, "HISS": 7.7, "HSE06, relaxed": 8.4}, "range_in_decades": 0.7, "H's_rate_over_D's": 1.2}}}, {"hop": "the proton moves to another O", "saddles_on_the_way": 1, "H_moves_Å": [1.61], "film's_change": {"furthest_move": "O by 0.71 Å", "move_over_0.5_Å": "1 O", "bonds_made": "1 Ga–O and 1 Zn–O"}, "saddle": {"its_unstable_mode_moves_most": "H", "hydrogen": [{"nearest_O_Å": 1.231, "next_O_Å": 1.29, "between_those_O_Å": 2.52, "nearest_O's_metals": "Ga at 1.87 Å (4 O), In at 2.18 Å (6 O)", "Bader_charge_e": 0.63}], "atoms_within_3.5_Å_of_the_moving_H_xyz": "H 0.00 0.00 0.00; O 1.17 -0.36 -0.16; O -1.27 0.16 0.20; O 0.42 1.85 1.54; In 0.75 -1.77 -1.77; Ga -0.31 0.47 2.62; Ga 2.47 0.89 -0.64; O -0.59 -1.33 2.32; In -2.00 -1.84 0.74; Ga -2.53 1.34 -0.42; O -0.78 -2.72 -0.80; O -0.35 -0.35 -2.90; O 1.67 1.84 -2.05", "imaginary_wavenumber_cm⁻¹": 1206}, "end": {"hydrogen_is": "a hydroxyl", "hydrogen": [{"nearest_O_Å": 0.976, "next_O_Å": 2.1, "between_those_O_Å": 2.92, "nearest_O's_metals": "Ga at 1.95 Å (4 O), Ga at 2.15 Å (5 O), In at 2.29 Å (6 O)", "Bader_charge_e": 0.62}]}, "end_over_the_start_eV": {"r²SCAN": 0.48, "HSE06": 0.53, "DD-PBE0": 0.56, "HISS": 0.65, "HSE06, relaxed": 0.53}, "barrier_eV": {"r²SCAN": 0.91, "HSE06": 1.01, "DD-PBE0": 1.07, "HISS": 1.24, "HSE06, relaxed": 1.01}, "barrier's_range_across_methods": {"eV": 0.33, "percent_of_their_mean": 32}, "zero-point_change_eV": -0.18, "rates": {"100 °C": {"prefactor_THz": 5100.0, "log10_of_the_rate_per_second": {"r²SCAN": 3.5, "HSE06": 2.1, "DD-PBE0": 1.2, "HISS": -1.0, "HSE06, relaxed": 2.1}, "range_in_decades": 4.5, "H's_rate_over_D's": 6.9}, "250 °C": {"prefactor_THz": 780.0, "log10_of_the_rate_per_second": {"r²SCAN": 6.2, "HSE06": 5.2, "DD-PBE0": 4.6, "HISS": 3.0, "HSE06, relaxed": 5.2}, "range_in_decades": 3.2, "H's_rate_over_D's": 3.7}, "400 °C": {"prefactor_THz": 320.0, "log10_of_the_rate_per_second": {"r²SCAN": 7.7, "HSE06": 7.0, "DD-PBE0": 6.5, "HISS": 5.2, "HSE06, relaxed": 7.0}, "range_in_decades": 2.5, "H's_rate_over_D's": 2.7}}}, {"hop": "the proton moves to another O", "saddles_on_the_way": 1, "H_moves_Å": [1.93], "film's_change": {"furthest_move": "O by 0.63 Å", "move_over_0.5_Å": "1 O", "bonds_broken": "1 Zn–O", "bonds_made": "1 Ga–O and 1 Zn–O"}, "saddle": {"its_unstable_mode_moves_most": "H", "hydrogen": [{"nearest_O_Å": 1.173, "next_O_Å": 1.32, "between_those_O_Å": 2.42, "nearest_O's_metals": "Ga at 1.93 Å (5 O), In at 2.10 Å (6 O), In at 2.29 Å (6 O)", "Bader_charge_e": 0.61}], "atoms_within_3.5_Å_of_the_moving_H_xyz": "H 0.00 0.00 0.00; O 0.28 -1.12 -0.19; O -0.47 0.98 0.75; In -1.07 -0.88 1.64; O 0.80 0.66 -2.23; In 2.09 -0.70 -1.17; O -2.29 -1.11 -0.18; Ga -1.08 -2.05 -1.19; Ga -1.55 2.32 0.23; O 2.78 0.42 0.56; O 0.48 -0.36 3.02; O -2.23 1.98 -1.52", "imaginary_wavenumber_cm⁻¹": 881}, "end": {"hydrogen_is": "a hydroxyl", "hydrogen": [{"nearest_O_Å": 0.979, "next_O_Å": 2.1, "between_those_O_Å": 2.71, "nearest_O's_metals": "Ga at 2.01 Å (5 O), In at 2.18 Å (6 O), In at 2.32 Å (6 O)", "Bader_charge_e": 0.59}]}, "end_over_the_start_eV": {"r²SCAN": 0.7, "HSE06": 0.7, "DD-PBE0": 0.7, "HISS": 0.75, "HSE06, relaxed": 0.7}, "barrier_eV": {"r²SCAN": 0.98, "HSE06": 0.96, "DD-PBE0": 0.97, "HISS": 1.01, "HSE06, relaxed": 0.96}, "barrier's_range_across_methods": {"eV": 0.05, "percent_of_their_mean": 5}, "zero-point_change_eV": -0.1, "rates": {"100 °C": {"prefactor_THz": 210.0, "log10_of_the_rate_per_second": {"r²SCAN": 1.1, "HSE06": 1.3, "DD-PBE0": 1.2, "HISS": 0.6, "HSE06, relaxed": 1.3}, "range_in_decades": 0.7, "H's_rate_over_D's": 4.3}, "250 °C": {"prefactor_THz": 68.0, "log10_of_the_rate_per_second": {"r²SCAN": 4.4, "HSE06": 4.5, "DD-PBE0": 4.5, "HISS": 4.1, "HSE06, relaxed": 4.6}, "range_in_decades": 0.5, "H's_rate_over_D's": 2.9}, "400 °C": {"prefactor_THz": 38.0, "log10_of_the_rate_per_second": {"r²SCAN": 6.2, "HSE06": 6.4, "DD-PBE0": 6.3, "HISS": 6.0, "HSE06, relaxed": 6.4}, "range_in_decades": 0.4, "H's_rate_over_D's": 2.3}}}]}, {"charge": "−1", "start": {"hydrogen_is": "H on metal", "hydrogen": [{"nearest_O_Å": 2.378, "its_metals": "Zn at 1.58 Å (4 O), Ga at 1.79 Å (4 O)", "Bader_charge_e": -0.43}]}, "search": "22 relaxations at neighbouring places, 13 NEBs and 18 saddles", "hops": [{"hop": "from H on metal to a hydroxyl", "saddles_on_the_way": 1, "H_moves_Å": [1.74], "film's_change": {"furthest_move": "O by 0.69 Å", "move_over_0.5_Å": "1 O", "bonds_broken": "1 Ga–O and 1 Zn–O", "bonds_made": "1 In–O"}, "saddle": {"its_unstable_mode_moves_most": "H", "hydrogen": [{"nearest_O_Å": 1.309, "next_O_Å": 2.63, "between_those_O_Å": 3.1, "nearest_O's_metals": "Ga at 1.89 Å (5 O), Ga at 1.89 Å (4 O)", "its_metals": "Ga at 1.78 Å (3 O), Zn at 1.95 Å (4 O)", "Bader_charge_e": 0.01}], "atoms_within_3.5_Å_of_the_moving_H_xyz": "H 0.00 0.00 0.00; O -1.30 0.12 0.06; Ga 1.22 0.19 1.28; Zn 1.40 0.06 -1.36; Ga -1.46 -1.75 0.32; Ga -1.20 1.89 -0.61; O 0.52 2.16 -1.40; O 0.28 0.65 2.88; O -0.20 -2.76 1.16; O -0.66 2.77 1.00; O 2.45 1.56 0.88; O 2.06 -1.29 1.96; O 0.73 -0.86 -2.97; O -1.85 -2.23 -1.51; O -1.55 1.56 -2.53", "imaginary_wavenumber_cm⁻¹": 1110}, "end": {"hydrogen_is": "a hydroxyl", "hydrogen": [{"nearest_O_Å": 1.02, "next_O_Å": 2.71, "between_those_O_Å": 3.15, "nearest_O's_metals": "Ga at 1.96 Å (5 O), Ga at 1.98 Å (4 O)", "Bader_charge_e": 0.42}], "trapped_electrons": {"of_the_highest_filled_level": "Ga with 3 O has 18% (and gains 0.68 e), Zn with 4 O has 16% (and gains 0.37 e)", "closest_of_those_metals": "Ga–Zn at 2.53 Å, against 3.10 in the perfect film"}}, "end_over_the_start_eV": {"r²SCAN": 1.02, "HSE06": 0.98, "DD-PBE0": 1.0, "HISS": 1.07, "HSE06, relaxed": 0.97}, "barrier_eV": {"r²SCAN": 1.21, "HSE06": 1.23, "DD-PBE0": 1.26, "HISS": 1.34, "HSE06, relaxed": 1.23}, "barrier's_range_across_methods": {"eV": 0.13, "percent_of_their_mean": 10}, "zero-point_change_eV": -0.08, "rates": {"100 °C": {"prefactor_THz": 230.0, "log10_of_the_rate_per_second": {"r²SCAN": -2.0, "HSE06": -2.3, "DD-PBE0": -2.7, "HISS": -3.8, "HSE06, relaxed": -2.3}, "range_in_decades": 1.8, "H's_rate_over_D's": 2.8}, "250 °C": {"prefactor_THz": 110.0, "log10_of_the_rate_per_second": {"r²SCAN": 2.4, "HSE06": 2.2, "DD-PBE0": 1.9, "HISS": 1.1, "HSE06, relaxed": 2.2}, "range_in_decades": 1.3, "H's_rate_over_D's": 2.1}, "400 °C": {"prefactor_THz": 76.0, "log10_of_the_rate_per_second": {"r²SCAN": 4.8, "HSE06": 4.7, "DD-PBE0": 4.4, "HISS": 3.8, "HSE06, relaxed": 4.7}, "range_in_decades": 1.0, "H's_rate_over_D's": 1.8}}}, {"hop": "H moves among the metals", "saddles_on_the_way": 1, "H_moves_Å": [3.46], "film's_change": {"furthest_move": "O by 1.29 Å", "move_over_0.5_Å": "2 O and 1 Zn", "bonds_broken": "1 In–O, 1 Ga–O and 2 Zn–O", "bonds_made": "1 In–O and 1 Zn–O"}, "saddle": {"its_unstable_mode_moves_most": "H", "hydrogen": [{"nearest_O_Å": 2.268, "its_metals": "Ga at 1.58 Å (3 O)", "Bader_charge_e": -0.39}], "atoms_within_3.5_Å_of_the_moving_H_xyz": "H 0.00 0.00 0.00; Ga -0.61 0.30 -1.43; Ga -1.21 0.31 1.83; O -2.24 0.21 0.27; O 1.53 -1.55 -0.92; O 1.13 1.19 -1.72; O -0.33 2.07 1.75; O -0.03 -0.84 2.64; Zn 1.69 2.21 -0.23; O -0.70 -1.12 -2.74; Ga 2.71 -0.27 -1.55; O -1.87 1.19 -2.48; Ga 0.57 -2.33 -2.31; O 3.42 0.68 -0.06", "imaginary_wavenumber_cm⁻¹": 119}, "end": {"hydrogen_is": "H on metal", "hydrogen": [{"nearest_O_Å": 2.31, "its_metals": "Ga at 1.54 Å (3 O)", "Bader_charge_e": -0.37}]}, "end_over_the_start_eV": {"r²SCAN": 1.08, "HSE06": 1.09, "DD-PBE0": 1.11, "HISS": 1.15, "HSE06, relaxed": 1.09}, "barrier_eV": {"r²SCAN": 1.44, "HSE06": 1.42, "DD-PBE0": 1.43, "HISS": 1.5, "HSE06, relaxed": 1.42}, "barrier's_range_across_methods": {"eV": 0.08, "percent_of_their_mean": 6}, "zero-point_change_eV": -0.01, "rates": {"100 °C": {"prefactor_THz": 8.3, "log10_of_the_rate_per_second": {"r²SCAN": -6.6, "HSE06": -6.2, "DD-PBE0": -6.4, "HISS": -7.3, "HSE06, relaxed": -6.2}, "range_in_decades": 1.1, "H's_rate_over_D's": 1.1}, "250 °C": {"prefactor_THz": 8.1, "log10_of_the_rate_per_second": {"r²SCAN": -1.0, "HSE06": -0.7, "DD-PBE0": -0.9, "HISS": -1.5, "HSE06, relaxed": -0.7}, "range_in_decades": 0.8, "H's_rate_over_D's": 1.1}, "400 °C": {"prefactor_THz": 8.1, "log10_of_the_rate_per_second": {"r²SCAN": 2.1, "HSE06": 2.3, "DD-PBE0": 2.2, "HISS": 1.7, "HSE06, relaxed": 2.3}, "range_in_decades": 0.6, "H's_rate_over_D's": 1.1}}}]}], "note_on_the_runs": "A run of rough relaxations has up to four, with the time of all and the steps of the longest.", "run_times": ["rough r²SCAN relaxations of a search, in our DFT code, 11 runs (175 atoms): 235 to 727 s each on 4 vCPUs (AMD EPYC, Intel Xeon).", "rough r²SCAN bands, with their saddles and descents, in our DFT code, 46 runs (175 atoms): 183 to 9,458 s each on 4 vCPUs (AMD EPYC, Intel Xeon).", "r²SCAN saddle search and single point, in our DFT code, 5 runs (175 atoms): 190 to 1,096 s each on 8 vCPUs (AMD EPYC, Intel Xeon).", "single points in HSE06, DD-PBE0, HISS, with the search for lower states, in our DFT code, 10 runs (175 atoms): 42 to 68 s each on one H100.", "HSE06 saddle search and single point, in our DFT code, 5 runs (175 atoms): 30 to 32 s each on one H100.", "r²SCAN relaxation and single point, in our DFT code, 5 runs (175 atoms): 156 to 209 s each on 8 vCPUs (AMD EPYC).", "HSE06 relaxation and single point, in our DFT code, 5 runs (175 atoms): 23 to 34 s each on one H100.", "the whole cell's rough r²SCAN force constants, by finite differences, in our DFT code, 7 runs (175 atoms): 198 to 241 s each on one H100."]}